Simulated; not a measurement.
{"material": "monolayer BiOI on Bi(0001)", "family": "contacts to monolayer semiconductors", "design": {"channel": "BiOI", "contact": "Bi", "face": null}, "system": "monolayer BiOI on Bi(0001)", "channel": "BiOI", "contact": "Bi", "contact_structure": "arsenic type", "contact_face": "(0001)", "method": "One unstrained sheet on a slab of the contact, relaxed in r²SCAN+rVV10 by our DFT code, with 0.1 eV of Gaussian smearing, from a structure that the learned potential PET-MAD had chosen and relaxed. The Fermi level and the electrostatic potential are from r²SCAN+rVV10 single points in our DFT code. The work of separation is from r²SCAN+rVV10 single points on the whole and its two parts, in our DFT code. The free sheet's HSE06 band edges, from our DFT code, with spin–orbit shifts from HSE06 runs with and without the coupling in our DFT code, are placed by the electrostatic potential at the sheet's innermost atoms. The values are the cells' weighted mean. The check against measurements used spin–orbit shifts from r²SCAN+rVV10 in VASP, and wasn't repeated with the shifts that are used here.", "check_against_measurements": {"summary": "Against published spectra of 18 monolayers on clean conductors (such as those of Bruix et al.), hole barriers were 0.20 eV off (root mean square, and 0.64 at worst), and the change from one channel to another 0.13 eV off, while three monolayer transistors' electron barriers (Xing et al. and Liu et al.) were 0.16 to 0.63 eV under the calculated ones. The change from one contact to another is much less sure: in those spectra it was 0.23 eV off, no better than predicting no change (0.20), and in devices, mostly of thicker flakes that were calculated as one sheet, it was 0.34 eV off against 0.42, a gain that rests on one laboratory's series, with only 5 of 14 large calculated changes measured at half their size or more. One more measured contact gave no result, as its relaxation didn't settle. A later comparison, with one spectrum each of MoSSe, WSSe, PtTe₂, phosphorene, arsenene and PbI₂ (such as that of Sakano et al.), was worse: their hole barriers were 0.38 eV off (0.73 for phosphorene), and a change of channel 0.41 eV, against 0.73 for predicting none. Beyond those, only the dichalcogenides of Mo and W, PtSe₂, InSe and GaSe were compared. The other properties, the metallic compounds and most of the other contacts weren't.", "properties": {"electron barrier": {"bar": "missed, with an error of 0.23 eV in a change of contact in spectra, against 0.20 for predicting no change, though it met the bar in devices and, over all the spectra, for a change of channel", "least_change_taken_as_resolved": "0.45 eV"}, "hole barrier": {"bar": "missed, with an error of 0.23 eV in a change of contact in spectra, against 0.20 for predicting no change, though it met the bar in devices and, over all the spectra, for a change of channel", "least_change_taken_as_resolved": "0.45 eV"}}, "failed": {"a barrier's change between two contacts, against spectra": "an error in a change of 0.23 eV, against a bar of 0.40 and 0.20 for predicting no change, though it beat that against devices"}}, "limits": "This is an ideal, clean and static contact to an undoped sheet, unlike a metal that is evaporated straight onto one. The free sheet's edges are moved rigidly, which leaves out the contact's screening of the gap and the mixing of their states. Barriers read from transistors can be far lower. Only pure Fe, Co and Ni have spin, and no charge density wave is looked for, though a contact's free top layer can relax into one. The sheet can shift one thin slab's work function by up to about 0.3 eV.", "caution": "Some of these results are doubtful; see the notes after them.", "definitions": "The electron barrier is the sheet's conduction edge less the Fermi level, and the hole barrier the Fermi level less its valence edge. The spacing is between the two facing planes of atoms. The work of separation parts the two without letting either relax.", "free_sheet": {"structure": "matlockite type", "lattice_A": [3.984, 3.984], "ionisation_energy_eV": 6.767, "electron_affinity_eV": 4.824}, "values": {"electron_barrier_eV": -0.425, "hole_barrier_eV": 2.368, "work_function_of_slab_underside_eV": 4.218, "vacuum_level_change_on_adding_sheet_eV": 0.21, "rigid_work_of_separation_J_per_m2": 0.272, "spacing_between_outer_planes_A": 3.226}, "cells": [{"contact_thickness": "6 planes", "contact_strains": [0.018, 0.0075], "area_A2": 127.01, "weight": 0.5, "values": {"electron_barrier_eV": -0.421, "hole_barrier_eV": 2.365, "work_function_of_slab_underside_eV": 4.228, "vacuum_level_change_on_adding_sheet_eV": 0.204, "rigid_work_of_separation_J_per_m2": 0.27, "spacing_between_outer_planes_A": 3.219}, "largest_force_eV_per_A": 0.004, "structure_from_learned_potential": {"cell_A": [[-7.969, 0.0, 0.0], [-3.984, -15.938, 0.0], [0.0, 0.0, 33.103]], "symbols": ["Bi", "I", "Bi", "O", "O", "I", "Bi", "I", "Bi", "O", "O", "I", "Bi", "I", "Bi", "O", "O", "I", "Bi", "I", "Bi", "O", "O", "I", "Bi", "I", "Bi", "O", "O", "I", "Bi", "I", "Bi", "O", "O", "I", "Bi", "I", "Bi", "O", "O", "I", "Bi", "I", "Bi", "O", "O", "I", "Bi", "Bi", "Bi", "Bi", "Bi", "Bi", "Bi", "Bi", "Bi", "Bi", "Bi", "Bi", "Bi", "Bi", "Bi", "Bi", "Bi", "Bi", "Bi", "Bi", "Bi", "Bi", "Bi", "Bi", "Bi", "Bi", "Bi", "Bi", "Bi", "Bi", "Bi", "Bi", "Bi", "Bi", "Bi", "Bi", "Bi", "Bi", "Bi", "Bi", "Bi", "Bi"], "positions_A": [[-13.943, -23.585, 24.238], [-11.956, -21.596, 26.103], [-11.955, -21.59, 21.8], [-13.945, -21.594, 23.0], [-11.953, -23.586, 23.002], [-13.929, -23.571, 19.867], [-13.946, -19.601, 24.238], [-11.955, -17.612, 26.102], [-11.955, -17.606, 21.806], [-13.942, -17.61, 23.002], [-11.953, -19.602, 22.999], [-13.95, -19.589, 19.88], [-13.947, -15.616, 24.24], [-11.954, -13.626, 26.102], [-11.955, -13.624, 21.806], [-13.94, -13.626, 23.003], [-11.952, -15.618, 22.998], [-13.962, -15.612, 19.89], [-9.962, -23.583, 24.238], [-7.971, -21.593, 26.103], [-7.971, -21.598, 21.8], [-9.96, -21.594, 23.0], [-7.968, -23.586, 22.999], [-9.966, -23.596, 19.882], [-9.959, -19.599, 24.238], [-7.97, -17.61, 26.103], [-7.969, -17.613, 21.797], [-9.962, -17.61, 23.0], [-7.969, -19.602, 23.002], [-9.947, -19.616, 19.869], [-9.956, -15.615, 24.238], [-7.969, -13.626, 26.103], [-7.968, -13.625, 21.797], [-9.962, -13.626, 23.001], [-7.968, -15.618, 23.006], [-9.935, -15.623, 19.864], [-9.956, -11.63, 24.238], [-7.97, -9.642, 26.103], [-7.969, -9.638, 21.797], [-9.962, -9.641, 23.0], [-7.968, -11.633, 23.006], [-9.934, -11.627, 19.863], [-5.977, -11.63, 24.239], [-3.986, -9.64, 26.102], [-3.986, -9.642, 21.806], [-5.973, -9.641, 23.002], [-3.982, -11.632, 22.997], [-5.993, -11.636, 19.891], [-7.993, -4.58, 16.787], [-4.001, -2.264, 16.81], [-0.033, -0.016, 16.746], [-7.985, -9.126, 16.814], [-4.008, -6.812, 16.778], [-7.98, -13.664, 16.822], [-4.017, -11.376, 16.745], [-2.699, 0.007, 15.217], [-10.613, -13.667, 15.223], [-6.684, -11.396, 15.217], [-2.675, -4.53, 15.224], [-6.64, -2.308, 15.224], [-2.652, -9.088, 15.222], [-6.664, -6.86, 15.225], [-1.328, -2.277, 12.704], [-5.313, 0.0, 12.704], [-5.313, -13.661, 12.704], [-9.297, -6.83, 12.704], [-5.313, -4.554, 12.704], [-9.297, -11.384, 12.704], [-5.313, -9.107, 12.704], [-7.969, -13.661, 11.136], [-3.984, -11.384, 11.136], [-7.969, -9.107, 11.136], [-3.984, -2.277, 11.136], [-7.969, 0.0, 11.136], [-3.984, -6.83, 11.136], [-7.969, -4.554, 11.136], [-2.656, 0.0, 8.581], [-10.625, -13.661, 8.581], [-6.641, -11.384, 8.581], [-2.656, -4.554, 8.581], [-6.641, -2.277, 8.581], [-2.656, -9.107, 8.581], [-6.641, -6.83, 8.581], [-9.297, -11.384, 7.0], [-5.313, -9.107, 7.0], [-9.297, -6.83, 7.0], [-5.313, 0.0, 7.0], [-5.313, -13.661, 7.0], [-5.313, -4.554, 7.0], [-1.328, -2.277, 7.0]]}, "structure_after_dft": {"cell_A": [[-7.969, 0.0, 0.0], [-3.984, -15.938, 0.0], [0.0, 0.0, 33.103]], "symbols": ["Bi", "I", "Bi", "O", "O", "I", "Bi", "I", "Bi", "O", "O", "I", "Bi", "I", "Bi", "O", "O", "I", "Bi", "I", "Bi", "O", "O", "I", "Bi", "I", "Bi", "O", "O", "I", "Bi", "I", "Bi", "O", "O", "I", "Bi", "I", "Bi", "O", "O", "I", "Bi", "I", "Bi", "O", "O", "I", "Bi", "Bi", "Bi", "Bi", "Bi", "Bi", "Bi", "Bi", "Bi", "Bi", "Bi", "Bi", "Bi", "Bi", "Bi", "Bi", "Bi", "Bi", "Bi", "Bi", "Bi", "Bi", "Bi", "Bi", "Bi", "Bi", "Bi", "Bi", "Bi", "Bi", "Bi", "Bi", "Bi", "Bi", "Bi", "Bi", "Bi", "Bi", "Bi", "Bi", "Bi", "Bi"], "positions_A": [[-13.946, -23.588, 24.235], [-11.954, -21.595, 26.082], [-11.955, -21.592, 21.8], [-13.947, -21.596, 23.01], [-11.954, -23.588, 23.013], [-13.936, -23.583, 19.923], [-13.948, -19.604, 24.235], [-11.954, -17.611, 26.082], [-11.956, -17.608, 21.803], [-13.942, -17.611, 23.01], [-11.954, -19.603, 23.008], [-13.952, -19.597, 19.931], [-13.949, -15.619, 24.236], [-11.954, -13.626, 26.083], [-11.956, -13.626, 21.804], [-13.94, -13.626, 23.011], [-11.954, -15.619, 23.006], [-13.964, -15.615, 19.935], [-9.963, -23.588, 24.236], [-7.969, -21.595, 26.082], [-7.971, -21.599, 21.8], [-9.962, -21.595, 23.01], [-7.97, -23.588, 23.008], [-9.969, -23.594, 19.932], [-9.961, -19.603, 24.235], [-7.969, -17.611, 26.082], [-7.97, -17.613, 21.796], [-9.966, -17.611, 23.01], [-7.97, -19.604, 23.012], [-9.954, -19.608, 19.924], [-9.96, -15.618, 24.236], [-7.969, -13.626, 26.083], [-7.97, -13.627, 21.794], [-9.969, -13.626, 23.01], [-7.97, -15.619, 23.016], [-9.942, -15.621, 19.918], [-9.96, -11.635, 24.236], [-7.969, -9.642, 26.082], [-7.97, -9.64, 21.796], [-9.967, -9.642, 23.01], [-7.97, -11.634, 23.016], [-9.942, -11.633, 19.917], [-5.98, -11.634, 24.236], [-3.985, -9.641, 26.083], [-3.987, -9.645, 21.803], [-5.973, -9.642, 23.01], [-3.985, -11.634, 23.006], [-5.995, -11.637, 19.935], [-7.996, -4.59, 16.7], [-4.003, -2.248, 16.731], [-0.035, -0.019, 16.674], [-7.986, -9.135, 16.735], [-4.013, -6.796, 16.697], [-7.982, -13.66, 16.749], [-4.02, -11.37, 16.672], [-2.696, 0.016, 15.112], [-10.616, -13.663, 15.128], [-6.681, -11.398, 15.111], [-2.677, -4.52, 15.116], [-6.642, -2.305, 15.123], [-2.655, -9.082, 15.124], [-6.664, -6.865, 15.115], [-1.328, -2.277, 12.684], [-5.313, 0.0, 12.684], [-5.313, -13.661, 12.684], [-9.297, -6.83, 12.684], [-5.313, -4.554, 12.684], [-9.297, -11.384, 12.684], [-5.313, -9.107, 12.684], [-7.969, -13.661, 11.107], [-3.984, -11.384, 11.107], [-7.969, -9.107, 11.107], [-3.984, -2.277, 11.107], [-7.969, 0.0, 11.107], [-3.984, -6.83, 11.107], [-7.969, -4.554, 11.107], [-2.656, 0.0, 8.673], [-10.625, -13.661, 8.673], [-6.641, -11.384, 8.673], [-2.656, -4.554, 8.673], [-6.641, -2.277, 8.673], [-2.656, -9.107, 8.673], [-6.641, -6.83, 8.673], [-9.297, -11.384, 7.08], [-5.313, -9.107, 7.08], [-9.297, -6.83, 7.08], [-5.313, 0.0, 7.08], [-5.313, -13.661, 7.08], [-5.313, -4.554, 7.08], [-1.328, -2.277, 7.08]]}}, {"contact_thickness": "8 planes", "contact_strains": [0.018, 0.0075], "area_A2": 127.01, "weight": 0.5, "values": {"electron_barrier_eV": -0.429, "hole_barrier_eV": 2.372, "work_function_of_slab_underside_eV": 4.207, "vacuum_level_change_on_adding_sheet_eV": 0.216, "rigid_work_of_separation_J_per_m2": 0.274, "spacing_between_outer_planes_A": 3.233}, "largest_force_eV_per_A": 0.004, "structure_from_learned_potential": {"cell_A": [[-7.969, 0.0, 0.0], [-3.984, -15.938, 0.0], [0.0, 0.0, 37.161]], "symbols": ["Bi", "I", "Bi", "O", "O", "I", "Bi", "I", "Bi", "O", "O", "I", "Bi", "I", "Bi", "O", "O", "I", "Bi", "I", "Bi", "O", "O", "I", "Bi", "I", "Bi", "O", "O", "I", "Bi", "I", "Bi", "O", "O", "I", "Bi", "I", "Bi", "O", "O", "I", "Bi", "I", "Bi", "O", "O", "I", "Bi", "Bi", "Bi", "Bi", "Bi", "Bi", "Bi", "Bi", "Bi", "Bi", "Bi", "Bi", "Bi", "Bi", "Bi", "Bi", "Bi", "Bi", "Bi", "Bi", "Bi", "Bi", "Bi", "Bi", "Bi", "Bi", "Bi", "Bi", "Bi", "Bi", "Bi", "Bi", "Bi", "Bi", "Bi", "Bi", "Bi", "Bi", "Bi", "Bi", "Bi", "Bi", "Bi", "Bi", "Bi", "Bi", "Bi", "Bi", "Bi", "Bi", "Bi", "Bi", "Bi", "Bi", "Bi", "Bi"], "positions_A": [[-9.961, -12.22, 28.296], [-7.975, -10.232, 30.16], [-7.973, -10.224, 25.858], [-9.963, -10.229, 27.058], [-7.971, -12.221, 27.06], [-9.95, -12.208, 23.928], [-9.964, -8.236, 28.296], [-7.975, -6.247, 30.159], [-7.974, -6.241, 25.864], [-9.96, -6.245, 27.06], [-7.971, -8.236, 27.057], [-9.971, -8.224, 23.94], [-9.965, -4.25, 28.297], [-7.975, -2.262, 30.159], [-7.974, -2.26, 25.863], [-9.959, -2.26, 27.06], [-7.971, -4.252, 27.055], [-9.983, -4.246, 23.946], [-5.98, -12.218, 28.297], [-3.99, -10.229, 30.16], [-3.989, -10.234, 25.859], [-5.978, -10.23, 27.058], [-3.986, -12.222, 27.057], [-5.987, -12.231, 23.941], [-5.977, -8.233, 28.296], [-3.99, -6.245, 30.161], [-3.988, -6.248, 25.855], [-5.981, -6.245, 27.058], [-3.987, -8.237, 27.06], [-5.967, -8.248, 23.928], [-5.975, -4.249, 28.296], [-3.989, -2.261, 30.161], [-3.987, -2.26, 25.854], [-5.982, -2.26, 27.058], [-3.987, -4.252, 27.063], [-5.955, -4.256, 23.923], [-5.975, -0.266, 28.296], [-3.99, 1.722, 30.161], [-3.988, 1.728, 25.856], [-5.981, 1.724, 27.058], [-3.987, -0.268, 27.064], [-5.955, -0.262, 23.922], [-1.996, -0.265, 28.297], [-0.006, 1.724, 30.159], [-0.005, 1.722, 25.864], [-1.991, 1.724, 27.06], [-0.002, -0.268, 27.055], [-2.014, -0.27, 23.947], [-8.005, -4.567, 20.803], [-4.0, -2.279, 20.882], [-0.036, 0.01, 20.802], [-7.997, -9.135, 20.851], [-4.004, -6.813, 20.877], [-7.989, -13.683, 20.879], [-4.012, -11.362, 20.846], [-2.705, -0.012, 19.274], [-10.625, -13.635, 19.282], [-6.667, -11.416, 19.288], [-2.704, -4.546, 19.273], [-6.631, -2.281, 19.275], [-2.68, -9.081, 19.286], [-6.642, -6.864, 19.284], [-1.328, -2.277, 16.772], [-5.313, 0.0, 16.772], [-5.313, -13.661, 16.772], [-9.297, -6.83, 16.772], [-5.313, -4.554, 16.772], [-9.297, -11.384, 16.772], [-5.313, -9.107, 16.772], [-7.969, -13.661, 15.202], [-3.984, -11.384, 15.202], [-7.969, -9.107, 15.202], [-3.984, -2.277, 15.202], [-7.969, 0.0, 15.202], [-3.984, -6.83, 15.202], [-7.969, -4.554, 15.202], [-2.656, 0.0, 12.704], [-10.625, -13.661, 12.704], [-6.641, -11.384, 12.704], [-2.656, -4.554, 12.704], [-6.641, -2.277, 12.704], [-2.656, -9.107, 12.704], [-6.641, -6.83, 12.704], [-9.297, -11.384, 11.134], [-5.313, -9.107, 11.134], [-9.297, -6.83, 11.134], [-5.313, 0.0, 11.134], [-5.313, -13.661, 11.134], [-5.313, -4.554, 11.134], [-1.328, -2.277, 11.134], [-7.969, -13.661, 8.584], [-3.984, -11.384, 8.584], [-7.969, -9.107, 8.584], [-3.984, -2.277, 8.584], [-7.969, 0.0, 8.584], [-3.984, -6.83, 8.584], [-7.969, -4.554, 8.584], [-2.656, -9.107, 7.0], [-6.641, -6.83, 7.0], [-2.656, -4.554, 7.0], [-10.625, -13.661, 7.0], [-6.641, -11.384, 7.0], [-6.641, -2.277, 7.0], [-6.641, -15.938, 7.0]]}, "structure_after_dft": {"cell_A": [[-7.969, 0.0, 0.0], [-3.984, -15.938, 0.0], [0.0, 0.0, 37.161]], "symbols": ["Bi", "I", "Bi", "O", "O", "I", "Bi", "I", "Bi", "O", "O", "I", "Bi", "I", "Bi", "O", "O", "I", "Bi", "I", "Bi", "O", "O", "I", "Bi", "I", "Bi", "O", "O", "I", "Bi", "I", "Bi", "O", "O", "I", "Bi", "I", "Bi", "O", "O", "I", "Bi", "I", "Bi", "O", "O", "I", "Bi", "Bi", "Bi", "Bi", "Bi", "Bi", "Bi", "Bi", "Bi", "Bi", "Bi", "Bi", "Bi", "Bi", "Bi", "Bi", "Bi", "Bi", "Bi", "Bi", "Bi", "Bi", "Bi", "Bi", "Bi", "Bi", "Bi", "Bi", "Bi", "Bi", "Bi", "Bi", "Bi", "Bi", "Bi", "Bi", "Bi", "Bi", "Bi", "Bi", "Bi", "Bi", "Bi", "Bi", "Bi", "Bi", "Bi", "Bi", "Bi", "Bi", "Bi", "Bi", "Bi", "Bi", "Bi", "Bi"], "positions_A": [[-9.965, -12.223, 28.289], [-7.973, -10.23, 30.135], [-7.974, -10.228, 25.853], [-9.966, -10.23, 27.063], [-7.973, -12.222, 27.066], [-9.956, -12.218, 23.975], [-9.967, -8.239, 28.289], [-7.973, -6.246, 30.136], [-7.975, -6.244, 25.856], [-9.961, -6.246, 27.064], [-7.973, -8.238, 27.062], [-9.971, -8.232, 23.982], [-9.968, -4.254, 28.29], [-7.973, -2.261, 30.137], [-7.975, -2.262, 25.857], [-9.96, -2.262, 27.064], [-7.973, -4.254, 27.06], [-9.982, -4.251, 23.986], [-5.982, -12.222, 28.289], [-3.988, -10.23, 30.135], [-3.99, -10.234, 25.853], [-5.981, -10.23, 27.063], [-3.989, -12.223, 27.061], [-5.988, -12.229, 23.983], [-5.98, -8.238, 28.289], [-3.988, -6.246, 30.135], [-3.99, -6.248, 25.85], [-5.986, -6.246, 27.064], [-3.989, -8.239, 27.065], [-5.973, -8.243, 23.976], [-5.979, -4.254, 28.289], [-3.988, -2.261, 30.136], [-3.99, -2.262, 25.848], [-5.988, -2.262, 27.064], [-3.989, -4.254, 27.069], [-5.962, -4.255, 23.97], [-5.979, -0.27, 28.289], [-3.988, 1.723, 30.136], [-3.99, 1.725, 25.85], [-5.986, 1.723, 27.064], [-3.989, -0.269, 27.069], [-5.961, -0.268, 23.97], [-1.999, -0.27, 28.29], [-0.004, 1.724, 30.136], [-0.006, 1.72, 25.856], [-1.992, 1.723, 27.064], [-0.004, -0.27, 27.059], [-2.013, -0.272, 23.987], [-8.005, -4.571, 20.711], [-3.999, -2.276, 20.786], [-0.037, 0.015, 20.711], [-7.998, -9.143, 20.737], [-4.004, -6.803, 20.769], [-7.988, -13.688, 20.771], [-4.014, -11.35, 20.736], [-2.698, -0.015, 19.147], [-10.626, -13.635, 19.16], [-6.665, -11.418, 19.151], [-2.697, -4.538, 19.147], [-6.633, -2.278, 19.164], [-2.679, -9.074, 19.151], [-6.643, -6.858, 19.159], [-1.328, -2.277, 16.72], [-5.313, 0.0, 16.72], [-5.313, -13.661, 16.72], [-9.297, -6.83, 16.72], [-5.313, -4.554, 16.72], [-9.297, -11.384, 16.72], [-5.313, -9.107, 16.72], [-7.969, -13.661, 15.138], [-3.984, -11.384, 15.138], [-7.969, -9.107, 15.138], [-3.984, -2.277, 15.138], [-7.969, 0.0, 15.138], [-3.984, -6.83, 15.138], [-7.969, -4.554, 15.138], [-2.656, 0.0, 12.736], [-10.625, -13.661, 12.736], [-6.641, -11.384, 12.736], [-2.656, -4.554, 12.736], [-6.641, -2.277, 12.736], [-2.656, -9.107, 12.736], [-6.641, -6.83, 12.736], [-9.297, -11.384, 11.154], [-5.313, -9.107, 11.154], [-9.297, -6.83, 11.154], [-5.313, 0.0, 11.154], [-5.313, -13.661, 11.154], [-5.313, -4.554, 11.154], [-1.328, -2.277, 11.154], [-7.969, -13.661, 8.723], [-3.984, -11.384, 8.723], [-7.969, -9.107, 8.723], [-3.984, -2.277, 8.723], [-7.969, 0.0, 8.723], [-3.984, -6.83, 8.723], [-7.969, -4.554, 8.723], [-2.656, -9.107, 7.129], [-6.641, -6.83, 7.129], [-2.656, -4.554, 7.129], [-10.625, -13.661, 7.129], [-6.641, -11.384, 7.129], [-6.641, -2.277, 7.129], [-6.641, -15.938, 7.129]]}}], "notes_on_the_results": {"notes": ["in the slab's own method the sheet's conduction edge lies at −0.27 eV from the Fermi level, so with 0.1 eV of smearing electrons enter that band and hold the Fermi level there; the electron barrier uses HSE06's edge with its spin–orbit shift, which lies at −0.16 eV from that one", "a negative electron barrier means that there is none, and its size is overstated, by up to 0.16 eV, since in the slab's own method, which has no spin–orbit coupling, that band begins to fill so much later"]}, "run_times": ["starting structure from the learned potential PET-MAD, 2 runs (90 to 104 atoms): 28 to 42 s each on 16 vCPUs (AMD EPYC, Intel Xeon).", "r²SCAN+rVV10 relaxation in our DFT code (90 atoms): 1,004 s on 16 vCPUs (AMD EPYC).", "r²SCAN+rVV10 single point in our DFT code, 2 runs (90 to 104 atoms): 144 to 292 s each on 60 vCPUs (AMD EPYC).", "r²SCAN+rVV10 single points on the whole and its two parts in our DFT code (90 atoms): 544 s on 16 vCPUs (AMD EPYC).", "r²SCAN+rVV10 relaxation in our DFT code (104 atoms): 1,176 s on 60 vCPUs (AMD EPYC).", "r²SCAN+rVV10 single points on the whole and its two parts in our DFT code (104 atoms): 236 s on 60 vCPUs (AMD EPYC).", "HSE06 run on the free sheet of BiOI for its spin–orbit shifts, without the coupling, started from r²SCAN, in our DFT code (6 atoms): 30 s on 16 vCPUs (Intel Xeon).", "HSE06 run on the free sheet of BiOI for its spin–orbit shifts, with the coupling, started from r²SCAN, in our DFT code (6 atoms): 369 s on 16 vCPUs (Intel Xeon)."]}